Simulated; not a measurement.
{"material": "amorphous SiO₂/largely crystalline HfO₂ with an oxide layer of 75% Nb and 25% Ge", "family": "dipole layers between amorphous silica and largely crystalline hafnia", "design": {"dopant": "Ge", "codopant": "Nb", "share": 75}, "added_cations_1e14_per_cm2": {"Ge": 1.81, "Nb": 5.44}, "method": "Learned potentials made this structure. NEP89 quenched the two films, and PET-MAD relaxed them, and then, with every mass set to 25 u, melted the middle of the stack at 5000 K, held it at 3200 K for 4.5 ps, cooled it to 1400 K in 9 ps and then to 100 K, and relaxed it. r²SCAN at 500 eV (PAW, Γ point, dipole correction) then relaxed it for up to 12 steps, towards 0.12 eV/Å. Atoms tagged 0 stayed where the potentials put them, and those tagged 2 moved as one body. The undoped stacks' and crystalline oxides' values were calculated beforehand in the DFT code, with the same PAW files. A threshold shift is the vacuum step of a blank, which is the same stack with a layer of HfO₂, less this stack's.", "check_against_measurements": "This method missed its check: for six elements, differences between mean shifts were 0.32 V off, where 0.25 was allowed and predicting no change gives 0.44. That supports a large change's direction, and not its size. The other quantities are unchecked. No measured shift was compared for Ge. No measured shift was compared for Nb.", "limits": "There is no silicon channel, gate metal or fixed charge, and the layer was put at the interface by hand. The potentials have no explicit long-range electrostatics. PET-MAD's energies favour large dipoles more than r²SCAN's do, so it probably exaggerates differences between layers. The slab's free faces can set its gap. The melt's height is fixed by an assumed volume for each oxide, which the added thickness mostly repeats.", "note": "This is one small glass. Its step scatters from glass to glass by 0.6 to 1.2 V, depending on the layer, so only the mean of many is a prediction. A state's shares are as the DFT code divides it among the atoms, and another division would give other shares.", "zero_of_the_shifts": "The blank only adds HfO₂ to HfO₂, which should shift nothing, yet its vacuum step lies 0.26 ± 0.05 V from that of the stack with no layer, for an unknown cause. So the zero of these shifts is unsure by about that much, and those from the blank were mostly more negative than the measured ones. This layer's mean shift is negative from the blank and positive from the stack with no layer, so the calculation doesn't show which way it moves a threshold.", "threshold_shift_of_all_cells_V": {"mean": -0.16, "standard_error": 0.061, "cells": 126, "mean_from_the_stack_with_no_layer": 0.1}, "r2SCAN": {"vacuum_step_hafnia_less_silica_eV": -1.777, "slab_gap_eV": 2.572, "highest_filled_state_shares": {"Si": 0.05, "O": 0.95, "Hf": 0.0, "Nb": 0.0, "Ge": 0.0}, "lowest_empty_state_shares": {"Si": 0.01, "O": 0.31, "Hf": 0.01, "Nb": 0.67, "Ge": 0.0}, "threshold_shift_V": -0.006, "largest_force_left_eV_per_angstrom": 0.692, "dopants": {"Ge": {"effective_coordination_number": 4.85, "oxygen_bond_angstrom": 1.835, "share_of_its_oxygens_on_Si": 0.2, "share_of_its_oxygens_on_Hf": 0.8}, "Nb": {"effective_coordination_number": 4.46, "oxygen_bond_angstrom": 1.908, "share_of_its_oxygens_on_Si": 0.41, "share_of_its_oxygens_on_Hf": 0.27}}, "Si_O_Si_bridges": 42, "oxygens_on_one_Si": 13, "O_O_bonds": 0}, "structure_from_the_learned_potentials": {"cell_angstrom": [10.5, 10.5, 30.0], "elements": "Si Si Si O O Si O Si O O O O O Si O Si O Si O O O Si O O Si O O O O O Si Si Si O Si Si O Si O O O O Si O Si O O O O O Si Si O O O Si Si O O O Si O O Si O O O O O O O O O O Hf O Hf Hf Hf O O Hf O O O O O O Hf Hf O Hf Hf O O Hf Hf O O Hf Hf Hf O O O Hf O Hf O Hf Hf O O O O O Hf O O Hf O O O O O O O O O O Hf O O O O O Hf O O Hf O O O Hf O O Nb O O Nb O Nb O O O Nb Ge O O O Nb O O Nb O O Ge O O O O", "tags": "011111111000010101011101111100100011001111100111110000000001000010010111211122221121122112212122121221212111221211121122111121211211222121222221111111111111111111111111111", "positions_angstrom": [[6.223, 4.49, 6.733], [5.541, 4.288, 9.622], [7.987, 3.142, 10.918], [7.249, 7.449, 13.047], [1.613, 5.846, 13.883], [2.627, 5.268, 9.975], [1.193, 4.72, 9.51], [3.029, 5.898, 13.025], [9.696, 4.653, 15.736], [4.187, 0.811, 6.082], [7.568, 8.087, 6.184], [6.368, 3.982, 8.26], [7.666, 4.291, 5.985], [8.105, 6.332, 12.108], [9.73, 7.758, 7.665], [4.452, 0.937, 12.215], [4.166, 2.169, 8.276], [7.056, 2.072, 13.504], [9.373, 4.705, 7.919], [8.136, 2.441, 12.39], [3.012, 1.463, 12.786], [4.108, 8.547, 11.876], [4.89, 8.663, 6.537], [0.982, 8.445, 13.491], [10.409, 7.929, 12.378], [5.776, 5.794, 10.096], [9.602, 6.59, 12.817], [7.071, 10.027, 11.208], [3.679, 10.112, 8.376], [10.27, 10.38, 7.392], [7.483, 0.17, 9.659], [9.988, 9.17, 8.406], [6.169, 7.696, 6.993], [6.127, 0.39, 8.558], [6.394, 7.248, 10.079], [9.341, 3.553, 16.883], [9.416, 6.224, 5.635], [9.2, 7.764, 6.13], [9.42, 3.623, 10.195], [2.731, 5.24, 11.612], [4.617, 9.869, 12.686], [0.664, 7.529, 11.031], [1.807, 8.126, 10.049], [8.571, 9.499, 9.083], [10.389, 3.931, 8.932], [5.315, 8.087, 10.948], [8.074, 1.611, 9.97], [6.318, 3.291, 10.61], [2.642, 6.842, 9.477], [4.648, 4.638, 16.99], [9.216, 4.729, 6.289], [3.746, 9.859, 6.756], [6.428, 7.874, 8.616], [5.076, 3.48, 6.127], [2.205, 9.547, 6.215], [0.645, 10.102, 6.059], [0.906, 2.618, 6.39], [0.977, 9.071, 9.027], [0.717, 1.18, 5.587], [3.888, 4.369, 9.492], [3.995, 2.358, 6.656], [5.842, 6.102, 6.694], [2.51, 2.918, 6.264], [4.596, 0.791, 9.039], [4.385, 0.978, 10.611], [0.59, 2.769, 8.01], [10.373, 3.712, 5.713], [2.832, 8.982, 10.973], [10.183, 8.895, 5.364], [6.947, 3.081, 14.778], [5.545, 1.879, 12.89], [9.741, 8.728, 19.109], [9.73, 4.573, 22.814], [4.434, 0.729, 20.935], [6.072, 3.0, 16.574], [2.815, 5.914, 19.037], [0.981, 0.438, 23.107], [6.23, 8.346, 24.204], [2.726, 3.1, 24.206], [6.23, 9.82, 22.814], [1.782, 3.082, 15.251], [9.734, 2.085, 20.569], [6.229, 1.848, 22.621], [6.197, 0.405, 19.16], [4.532, 8.434, 20.602], [4.478, 1.803, 24.579], [0.979, 1.808, 24.579], [2.536, 10.313, 15.284], [6.125, 1.976, 20.42], [9.729, 3.102, 24.206], [2.731, 9.823, 22.82], [9.759, 7.271, 20.537], [6.226, 3.099, 24.205], [8.146, 9.946, 17.323], [0.979, 7.056, 24.579], [9.732, 8.351, 24.208], [4.33, 9.864, 19.182], [2.73, 1.85, 22.62], [6.229, 1.061, 16.431], [4.479, 0.436, 23.105], [4.477, 5.685, 23.099], [7.934, 9.754, 19.467], [6.232, 7.097, 22.617], [4.529, 5.936, 20.92], [7.975, 1.804, 24.577], [1.014, 9.818, 19.304], [6.396, 9.008, 14.925], [2.741, 2.077, 20.477], [7.98, 7.054, 24.573], [0.978, 5.69, 23.103], [6.257, 7.226, 20.462], [0.975, 4.25, 24.632], [8.07, 3.27, 20.174], [0.875, 3.258, 20.595], [2.694, 0.647, 19.055], [4.478, 4.245, 24.627], [1.146, 4.689, 19.145], [0.981, 5.926, 20.871], [9.735, 1.853, 22.622], [2.73, 8.349, 24.206], [4.586, 9.456, 17.227], [7.864, 4.802, 11.863], [2.757, 3.421, 18.904], [8.004, 0.775, 20.975], [7.978, 4.246, 24.628], [8.019, 5.888, 20.945], [9.732, 9.823, 22.819], [6.518, 8.42, 18.793], [2.598, 8.647, 18.935], [6.228, 4.57, 22.814], [2.752, 7.303, 20.497], [9.598, 5.72, 19.036], [4.481, 7.052, 24.572], [2.728, 7.1, 22.619], [9.74, 7.102, 22.62], [7.898, 4.014, 17.536], [7.978, 5.685, 23.101], [7.963, 8.391, 20.929], [2.726, 4.573, 22.817], [7.979, 0.435, 23.106], [4.481, 9.493, 24.631], [7.978, 9.495, 24.631], [0.982, 9.499, 24.636], [4.476, 4.588, 19.237], [10.436, 3.442, 18.049], [7.899, 7.15, 10.675], [0.621, 5.87, 15.458], [9.323, 9.143, 12.227], [1.854, 5.231, 16.681], [3.355, 4.153, 15.663], [0.428, 7.563, 16.036], [7.588, 9.373, 12.938], [9.137, 2.034, 16.285], [9.23, 9.313, 14.825], [9.623, 0.842, 18.945], [0.462, 9.415, 15.058], [9.462, 0.586, 17.174], [0.894, 0.695, 20.913], [4.236, 2.544, 15.582], [0.443, 0.735, 14.18], [6.271, 9.727, 16.539], [7.49, 0.528, 13.862], [3.677, 7.359, 12.907], [2.151, 1.348, 14.454], [0.467, 10.227, 17.009], [5.722, 2.954, 18.651], [8.011, 4.856, 19.314], [4.476, 3.244, 20.791], [3.923, 4.986, 14.063], [1.006, 8.446, 20.835], [6.387, 5.588, 19.113]]}, "structure_after_r2SCAN": {"cell_angstrom": [10.5, 10.5, 30.0], "elements": "Si Si Si O O Si O Si O O O O O Si O Si O Si O O O Si O O Si O O O O O Si Si Si O Si Si O Si O O O O Si O Si O O O O O Si Si O O O Si Si O O O Si O O Si O O O O O O O O O O Hf O Hf Hf Hf O O Hf O O O O O O Hf Hf O Hf Hf O O Hf Hf O O Hf Hf Hf O O O Hf O Hf O Hf Hf O O O O O Hf O O Hf O O O O O O O O O O Hf O O O O O Hf O O Hf O O O Hf O O Nb O O Nb O Nb O O O Nb Ge O O O Nb O O Nb O O Ge O O O O", "tags": "011111111000010101011101111100100011001111100111110000000001000010010111211122221121122112212122121221212111221211121122111121211211222121222221111111111111111111111111111", "positions_angstrom": [[6.223, 4.49, 6.733], [5.536, 4.263, 9.614], [7.977, 3.075, 10.897], [7.27, 7.226, 13.072], [1.746, 5.615, 13.943], [2.63, 5.249, 9.93], [1.182, 4.709, 9.522], [3.092, 5.811, 12.995], [9.31, 4.293, 15.547], [4.187, 0.811, 6.082], [7.568, 8.087, 6.184], [6.368, 3.982, 8.26], [7.666, 4.291, 5.985], [8.108, 6.199, 12.097], [9.73, 7.758, 7.665], [4.398, 0.873, 12.175], [4.166, 2.169, 8.276], [7.015, 1.896, 13.455], [9.373, 4.705, 7.919], [8.094, 2.341, 12.372], [2.94, 1.392, 12.684], [4.084, 8.47, 11.855], [4.89, 8.663, 6.537], [0.994, 8.238, 13.466], [10.382, 7.783, 12.377], [5.776, 5.766, 10.112], [9.655, 6.378, 12.834], [7.045, 9.981, 11.112], [3.679, 10.112, 8.376], [10.27, 10.38, 7.392], [7.474, 0.166, 9.608], [9.988, 9.17, 8.406], [6.169, 7.696, 6.993], [6.127, 0.39, 8.558], [6.418, 7.206, 10.066], [8.932, 3.081, 16.597], [9.416, 6.224, 5.635], [9.2, 7.764, 6.13], [9.425, 3.575, 10.185], [2.769, 5.224, 11.56], [4.537, 9.815, 12.65], [0.607, 7.474, 10.99], [1.77, 8.076, 10.022], [8.571, 9.499, 9.083], [10.389, 3.931, 8.932], [5.39, 8.039, 11.032], [8.067, 1.594, 9.942], [6.29, 3.245, 10.597], [2.614, 6.816, 9.422], [4.184, 4.359, 16.79], [9.216, 4.729, 6.289], [3.746, 9.859, 6.756], [6.428, 7.874, 8.616], [5.076, 3.48, 6.127], [2.205, 9.547, 6.215], [0.645, 10.102, 6.059], [0.906, 2.618, 6.39], [0.977, 9.071, 9.027], [0.717, 1.18, 5.587], [3.891, 4.374, 9.425], [3.995, 2.358, 6.656], [5.842, 6.102, 6.694], [2.51, 2.918, 6.264], [4.596, 0.791, 9.039], [4.367, 0.948, 10.59], [0.59, 2.769, 8.01], [10.373, 3.712, 5.713], [2.824, 8.893, 10.943], [10.183, 8.895, 5.364], [6.834, 2.84, 14.765], [5.5, 1.776, 12.855], [9.298, 8.211, 18.832], [9.296, 4.001, 22.538], [4.058, 0.153, 20.658], [5.576, 2.715, 16.334], [2.374, 5.386, 18.784], [0.547, -0.134, 22.831], [5.796, 7.774, 23.928], [2.292, 2.528, 23.93], [5.796, 9.248, 22.539], [1.38, 3.095, 14.685], [9.295, 1.492, 20.25], [5.795, 1.276, 22.345], [5.784, -0.043, 18.791], [4.078, 7.877, 20.409], [4.044, 1.231, 24.303], [0.546, 1.236, 24.303], [2.227, 10.342, 15.406], [5.706, 1.447, 20.123], [9.296, 2.53, 23.93], [2.297, 9.251, 22.544], [9.328, 6.747, 20.26], [5.793, 2.526, 23.93], [7.617, 9.47, 17.053], [0.546, 6.484, 24.304], [9.299, 7.778, 23.932], [3.989, 9.264, 18.932], [2.296, 1.278, 22.345], [5.6, 0.779, 16.017], [4.045, -0.136, 22.83], [4.043, 5.112, 22.823], [7.505, 9.237, 19.186], [5.799, 6.524, 22.341], [4.091, 5.375, 20.667], [7.542, 1.231, 24.301], [0.632, 9.292, 19.005], [6.109, 8.798, 14.541], [2.316, 1.521, 20.196], [7.547, 6.481, 24.297], [0.545, 5.117, 22.827], [5.823, 6.685, 20.233], [0.542, 3.678, 24.357], [7.63, 2.724, 19.91], [0.428, 2.682, 20.304], [2.332, 0.101, 18.809], [4.044, 3.672, 24.351], [0.708, 4.151, 18.902], [0.545, 5.367, 20.627], [9.302, 1.28, 22.346], [2.296, 7.776, 23.93], [4.251, 8.931, 16.904], [7.886, 4.684, 11.81], [2.334, 2.896, 18.659], [7.561, 0.208, 20.701], [7.544, 3.674, 24.352], [7.579, 5.325, 20.694], [9.298, 9.251, 22.543], [5.958, 7.972, 18.675], [2.228, 8.109, 18.662], [5.795, 3.998, 22.538], [2.312, 6.77, 20.238], [9.163, 5.204, 18.798], [4.047, 6.479, 24.297], [2.294, 6.528, 22.343], [9.306, 6.53, 22.344], [7.495, 3.528, 17.305], [7.544, 5.113, 22.826], [7.55, 7.838, 20.649], [2.293, 4.0, 22.542], [7.546, -0.138, 22.83], [4.048, 8.921, 24.355], [7.544, 8.923, 24.356], [0.548, 8.926, 24.36], [4.02, 4.081, 19.005], [10.044, 2.978, 17.752], [7.921, 7.082, 10.687], [0.162, 5.557, 15.075], [9.253, 8.95, 12.34], [1.358, 4.962, 16.425], [2.923, 4.198, 15.373], [-0.034, 7.222, 15.634], [7.416, 9.192, 12.791], [8.827, 1.55, 16.037], [9.229, 9.601, 15.055], [9.091, 0.324, 18.608], [0.546, 9.352, 14.955], [9.082, -0.039, 16.742], [0.452, 0.135, 20.622], [3.674, 2.435, 15.291], [0.485, 0.479, 13.811], [5.84, 9.472, 16.183], [7.409, 0.317, 13.743], [3.662, 7.31, 12.909], [2.03, 1.364, 14.302], [0.242, 9.773, 16.994], [5.293, 2.499, 18.35], [7.583, 4.322, 19.057], [4.064, 2.679, 20.517], [4.039, 4.883, 13.96], [0.576, 7.882, 20.538], [5.962, 5.087, 18.855]]}, "run_times": ["melt and quench of 2 cells with the learned potential PET-MAD, 64 runs (171 atoms): 3,231 to 6,951 s each on 4 vCPUs (AMD EPYC).", "r²SCAN relaxation, 127 runs (171 atoms): 97 to 907 s each on 16 vCPUs (AMD EPYC, Intel Xeon).", "HSE06 single point, 4 runs (171 atoms): 388 to 1,281 s each on 16 vCPUs (AMD EPYC, Intel Xeon)."]}